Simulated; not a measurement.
{"formula": "Sr2ZrVO6", "space_group": "P-1", "property": "band gap and magnetic moments under pressure", "method": {"name": "r²SCAN+U (U = 1 eV on V), from cells of slightly less and more volume with the shape and atoms relaxed, at 0 K", "program": "dft", "known_error": "In our tests of r²SCAN on nine mostly stiff crystals without moments, the gap's dE/d ln V was on average 1.0 eV from the measured one and its dE/dP 7 meV per GPa, though a soft crystal's error per GPa can be many times that, and those tests say nothing of a magnet's slopes."}, "notes": ["The remaining notes are on the crystal's structure and ground state.", "The crystal's structure is within 0.1 Å of space group C2/m.", "r²SCAN+U can choose the wrong magnetic order, or give one to a crystal that really has none.", "A U can give moments to a compound with one d electron that really has none, as it does the metal SrVO₃, and VO₂, whose ions really pair.", "With a U, an order of the d orbitals can distort a crystal far more than it really does."], "caution": "Some of these results are doubtful; see the notes after them.", "values": {"gap_slope_with_pressure_meV_per_GPa": null, "gap_slope_with_log_volume_eV": null, "least_direct_gap_slope_with_log_volume_eV": null, "log_moment_slope_with_log_volume": null, "hydrostatic_bulk_modulus_GPa": null}, "structure": {"cell": {"a": 5.59, "b": 5.599, "c": 5.637, "alpha": 119.17, "beta": 119.09, "gamma": 91.09}, "sites": [["Sr", "2i", 0.2512, 0.7506, 0.5016], ["Zr", "1a", 0, 0, 0], ["V", "1e", 0.5, 0.5, 0], ["O", "2i", 0.2234, 0.3024, 0.9963], ["O", "2i", 0.2581, 0.2577, 0.5115], ["O", "2i", 0.2957, 0.7832, 0.9998]], "relaxed_in": "r²SCAN+U (U = 1 eV on V)", "starting_structure": "a calculated one from the Materials Project"}, "ground_state": {"method": "r²SCAN+U", "program": "dft", "energy_above_hull_meV_per_atom": 21, "band_gap_eV": 0.9, "magnetic_order": "antiferromagnetic"}, "notes_on_the_results": {"notes": ["Under pressure the cell's shape doesn't follow smoothly, so the numbers that follow may be far off, and don't count as results. With 2% less and more volume (steps of 0.02 in ln V), and the shape and atoms relaxed, in the same magnetic order, the pressure changes by +3.56 and −3.16 GPa, which is a bulk modulus of 168 GPa. Each 1% of volume changes a by 0.38%, b by 0.40% and c by 0.27%, and the angles too. The r²SCAN+U gap changes by −19 meV when squeezed and by +21 meV when stretched, so dE/d ln V is 1.00 eV and dE/dP is −5.9 meV per GPa. The least direct gap changes by +16 meV when squeezed and by −18 meV when stretched, so its dE/d ln V is −0.85 eV and its dE/dP is 5.0 meV per GPa. The integral of the spin density's size, which is 0.12 μB per atom, changes by −0.91% when squeezed and by +1.03% when stretched, so d ln m/d ln V is 0.49.", "Its elastic constants didn't settle whether the structure is mechanically stable, and these results are for it with its symmetry kept.", "The remaining notes are on the crystal's structure and ground state.", "The crystal's relaxation began in space group Fm-3m with 10 atoms in the primitive cell, and didn't keep that symmetry."]}, "run_times": {"this_property": ["r²SCAN+U relaxation in a fixed cell, 11 runs (20 atoms, 150 k-points, spin-polarised): from 39 s (1 step) to 2.6 min (6 steps) on 16 vCPUs (AMD EPYC), summing to 22 min.", "r²SCAN+U single point with band energies, 3 runs (20 atoms, 150 k-points, bands at 68 k-points, spin-polarised): 34 to 57 s each on 16 vCPUs (AMD EPYC), summing to 2.1 min.", "Together these used 6.5 vCPU-hours."]}}